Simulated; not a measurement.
{"fragment": "CH2CHCH2", "formula": "C3H5", "covered_by": "O*, 4 in the cell, or 3.7 a nm²", "face": "Ir(211)", "about": "Part of a network of reactions for the thermal atomic layer deposition of Ir on itself. The slab was cut from the crystal at rev-vdW-DF2's lattice (a = 3.859 Å), and is 8.5 Å thick, with its lowest 50% of atoms held. It has (111) terraces three atoms wide, between (100) steps. In rev-vdW-DF2's tests of this slab with Cl, CO and an adatom, a finer k-mesh than the energies' moved an energy of adsorption by up to 0.008 eV (0.4%), a wider cell (where the site was the same) by 0.009 eV (0.5%), and more held layers by 0.02 eV (1.2%), where the percentages are of those energies' mean size.", "method": "Plane-wave PAW DFT in our DFT code. rev-vdW-DF2 made the structures and vibrations, from starts that learned potentials proposed, and r²SCAN+rVV10, optB88-vdW and RPBE are single points on those structures. optB88-vdW is close kin to rev-vdW-DF2, so their agreement shows little. RPBE has no dispersion, so it binds large fragments too weakly, to the slab and to each other. A star marks what is adsorbed. Energies are electronic, with no zero-point energy unless they say so. PET-MAD ran with D3 dispersion. The slab is Ir72, with its lowest 36 atoms held, in a cell of 1.09 nm² by 25 Å, with a dipole correction. Its k-mesh is 2×2 shifted for structures and 3×3 shifted for energies, which are extrapolated from a Gaussian smearing of 0.2 eV. Each energy had a search for lower electronic states. rev-vdW-DF2's also tested for a magnet, and the other methods have spin only where it found one. In a bond or a structure the slab's atoms are marked (s) and the layer's (l), and z is from the slab's highest atom under the layer alone. Atoms count as bonded within 1.22 times the sum of their covalent radii plus 0.1 Å, and hollows of different stacking aren't told apart. Wavenumbers are with the slab held still, so by the reduced mass the stretch of a bond to one of its atoms is too low, by up to about half where that atom is much the lighter. The layer is held still too, so the stretch of a heavy atom's bond to one of its light atoms can be several times too low. The layer's copies are spectators, and whatever the equation names is added to them. Every structure has that same count, which stay whole on the slab but are arranged anew, and its energy is taken against the layer alone, as its own search arranged it, which needn't be the lowest way. What is added can squeeze the spectators into the rest of a small cell, which can cost more than on a wide face at this coverage. Only a metal atom that is added, bare or in a complex, may bond to spectators, and not if one of its ligands is their like. Any other bond to one counts as another species, and so as another step. Whether such a layer would form, or last at a process's temperature, isn't tested here.", "the_layer_alone_in_rev-vdW-DF2": {"copies_by_their_bonds": {"O to 2 Ir": 4}}, "known_errors": ["Against 9 binding energies of H, O and small molecules on Ru, Rh and Ir, derived from measurements, the mean absolute error was 0.33 eV (29% of the mean size) in rev-vdW-DF2, 0.49 (43%) in r²SCAN+rVV10, 0.33 (29%) in optB88-vdW and 0.29 (25%) in RPBE. In rev-vdW-DF2, all of them were too strong. RPBE's error is mostly that of NH₃ and two alkanes, which it binds too weakly or not at all. In rev-vdW-DF2, 7 differences between them of over 0.2 eV (0.61 on average) were 25% off, and 100% had the right sign. So rev-vdW-DF2 missed our pass mark (0.2 eV and 25%, with differences under 50% off and 85% right in sign). Trends between faces are barely tested. No measured case had a halogen, a precursor or a large ligand, or was on Mo or a compound.", "That check is of clean faces. Among spectators only two values were checked, water's binding among O on Ru and CO's barrier to burning among O on Rh (with 0.44 of a layer, against the measured 0.5), and the mean absolute error was 0.18 eV (20% of the mean size) in rev-vdW-DF2, 0.33 (37%) in r²SCAN+rVV10, 0.18 (21%) in optB88-vdW and 0.27 (30%) in RPBE. These are too few for a pass.", "A lower arrangement may exist. A fragment that is no step's reactant has seldom had such a start.", "Of 161 random states and tops on covered faces, a search twice as long from another seed found one lower by over 0.1 eV for 29 (18%), by 1.12 eV at most, and only a higher one for 25. It found one for 1 of the 2 that had none.", "In 14 random cases with no spin in the narrower cells, VASP's r²SCAN+rVV10 gave the saddles' heights over their two ends within 0.008 eV of this program's on average (1.0% of their mean size), and 0.04 eV at worst."], "search": "The learned potential PET-MAD relaxed 68 starts, and then 32 changes to the lowest. Some were set aside, as it bonded to a spectator (4 starts). Another learned potential relaxed the lowest again. DFT relaxed 5 of the proposed structures.", "reaction": "3 CH4(g) → CH2CHCH2* + 3.5 H2(g)", "its_energy_eV": {"covered": {"rev-vdW-DF2": 1.65, "r²SCAN+rVV10": 1.75, "optB88-vdW": 1.65, "RPBE": 3.08, "range": "1.43 eV, 70% of their mean size (0.10 eV without RPBE)", "signs": "agree"}, "clean": {"rev-vdW-DF2": 0.79, "r²SCAN+rVV10": 0.83, "optB88-vdW": 0.83, "RPBE": 1.87}}, "rise_from_the_clean_face_eV": {"rev-vdW-DF2": 0.86, "r²SCAN+rVV10": 0.92, "optB88-vdW": 0.81, "RPBE": 1.21, "range": "0.40 eV, 42% of their mean size (0.11 eV without RPBE)", "signs": "agree"}, "in_rev-vdW-DF2": {"bonded": "C to 1 Ir (×3)", "bonded_on_the_clean_face": "C to 1 Ir (×2); C to 2 Ir", "bonds_to_the_slab_Å": {"C1–Ir(s)": [2.15], "C4–Ir(s)": [2.44], "C6–Ir(s)": [2.19]}, "own_bonds_Å": {"C1–H2": 1.1, "C1–H3": 1.1, "C1–C4": 1.46, "C4–H5": 1.1, "C4–C6": 1.42, "C6–H7": 1.09, "C6–H8": 1.09}, "bader_charge_e": 0.05, "bader_charges_e": {"C1": -0.1, "H2": 0.05, "H3": 0.07, "C4": -0.07, "H5": 0.06, "C6": -0.1, "H7": 0.06, "H8": 0.1}, "work_function_eV": {"the_layer_alone": 6.24, "with_it": 5.67}, "wavenumbers_cm-1": "104 160 169 304 395 401 505 747 780 915 927 970 977 1020 1173 1209 1353 1423 1453 2975 2989 3015 3061 3100", "to_the_nearest_spectators_Å": ["H8–O(l) 2.20", "H3–O(l) 2.49", "H5–O(l) 2.61"], "structure_Å": "C1 0.00 0.00 1.26; H2 0.92 -0.08 1.85; H3 -0.63 -0.90 1.33; C4 -0.71 1.26 1.45; H5 -0.15 2.07 1.94; C6 -2.11 1.46 1.31; H7 -2.55 2.33 1.81; H8 -2.76 0.58 1.26; Ir(s) 0.61 0.25 -0.79; Ir(s) -1.49 2.05 -0.71; O(l) -4.19 -1.10 1.24; O(l) -2.04 -2.95 1.41; O(l) 2.32 2.32 1.12"}, "run_times": ["a search for a fragment's layers with the learned potential PET-MAD (94 atoms): 4,144 s on 16 vCPUs (AMD EPYC).", "anneals by molecular dynamics, and relaxations with a learned potential, and not DFT (76 atoms): 67 s on one shared H100.", "relaxations with a learned potential, and not DFT, 2 runs (76 to 84 atoms): 1 to 2 s each on one shared H100.", "rev-vdW-DF2 relaxation of a slab in our DFT code, 9 runs (76 to 84 atoms): 75 to 455 s each on 16 vCPUs (AMD EPYC, Intel Xeon).", "rev-vdW-DF2 single point on a slab in our DFT code, with a search for lower electronic states, 3 runs (76 to 84 atoms): 44 to 326 s each on 16 vCPUs (AMD EPYC, Intel Xeon).", "a search for a fragment's poses with the learned potential PET-MAD (80 atoms): 439 s on 16 vCPUs (AMD EPYC).", "a search for a fragment's poses among spectators with the learned potential PET-MAD (84 atoms): 226 s on 16 vCPUs (AMD EPYC).", "r²SCAN+rVV10 single point on a slab in our DFT code, with a search for lower electronic states, 2 runs (76 to 84 atoms): 202 to 210 s each on 16 vCPUs (AMD EPYC).", "optB88-vdW single point on a slab in our DFT code, with a search for lower electronic states, 2 runs (76 to 84 atoms): 52 to 72 s each on 16 vCPUs (AMD EPYC).", "RPBE single point on a slab in our DFT code, with a search for lower electronic states, 2 runs (76 to 84 atoms): 50 to 60 s each on 16 vCPUs (AMD EPYC).", "rev-vdW-DF2 force constants of an adsorbate by finite differences in our DFT code, 2 runs (84 atoms): 338 to 624 s each on 16 vCPUs (AMD EPYC)."]}